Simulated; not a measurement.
{"formula": "Rh4AuAl5", "space_group": "P4/mmm", "property": "Bader charges", "method": {"name": "r²SCAN, with Bader's analysis of the density", "program": "our DFT code", "known_error": "In our tests on over 100 crystals, our DFT code's and VASP's mean charges of an element differed by 0.01 e in the median, and by about 0.3 e at most, in perchlorates, where our DFT code's match a calculation with all the electrons."}, "notes": ["Sites are numbered by element in the order of the structure's list, and are given only where an element's atoms differ by 0.05 e or more.", "A Bader charge is not an oxidation state: in a salt it's usually smaller, and in an alloy it also counts how the atoms share the space.", "Our own script averages the atoms' charges, and gives any maximum of the density on a bond between two like atoms of a non-metal or metalloid to those atoms.", "Electrons between the atoms, as in an electride, count as an atom's unless the density has a maximum there.", "The values leave out spin–orbit coupling."], "values": {"mean_charges_e": {"Rh": -2.15, "Au": -1.59, "Al": 2.04}, "charges_of_unlike_sites_e": {"Rh1": -2.22, "Rh2": -2.08, "Al1": 2.08, "Al2": 1.98, "Al3": 2.07}, "mean_basin_volumes_Å3": {"Rh": 21.9, "Au": 23.4, "Al": 5.4}}, "structure": {"cell": {"a": 2.976, "c": 15.559}, "sites": [["Rh", "2g", 0, 0, 0.2102], ["Rh", "2g", 0, 0, 0.404], ["Au", "1a", 0, 0, 0], ["Al", "1d", 0.5, 0.5, 0.5], ["Al", "2h", 0.5, 0.5, 0.115], ["Al", "2h", 0.5, 0.5, 0.3071]], "relaxed_in": "r²SCAN", "starting_structure": "a calculated one from the Alexandria database"}, "ground_state": {"method": "r²SCAN", "program": "our DFT code", "energy_above_hull_meV_per_atom": 34, "magnetic_order": "none"}, "run_times": {"this_property": ["Our DFT code, r²SCAN single point with Bader charges (10 atoms, 676 k-points): 25 s on 4 vCPUs (AMD EPYC)."]}}